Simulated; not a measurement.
{"series": "A metal's adatom takes a ligand from the terrace and desorbs (the metal and its face: W on W(110); the element that it takes: Br; the atoms of that element that it already has: 4; its other ligands, which are O atoms: 0)", "what_changes": "the atoms of that element on the cell's terrace", "about": "These values are gathered from the members' own records, and the series may have further members that aren't given here. A pair of members is compared in the methods that have both. The methods disagree on it if two put it in opposite orders, each by more than any stated margin, and it's otherwise too close to tell if one is within that margin. Signs are counted likewise. A percentage is null where the mean size is within the margin. Agreement between methods doesn't show that they're right.", "quantities": [{"quantity": "the reaction energy of the ligand's uptake, to the lowest adsorbed product found, in eV", "methods_and_checks": ["Plane-wave PAW DFT on slabs in the DFT code, with no zero-point terms. A learned potential proposed the structures, r²SCAN+rVV10 converged them, and any other method is a single point on those. This sort of step hasn't been checked against measurements. In a related check of 14 measured bonds of H, O, Cl and I atoms to metals, r²SCAN+rVV10 overbound by a mean 12% (28% in the four with a halogen), where RPBE erred by 5%. RPBE has no dispersion term, so can put a state that dispersion binds, as it does a large adsorbed molecule, far too high. The methods' agreement is therefore also counted without it."], "members": [{"member": "1", "note": "Its own record lists a doubt. One of its adsorbed product's ligands still sits in a hollow of the terrace.", "r²SCAN+rVV10": 1.19, "rev-vdW-DF2": 1.14, "RPBE": 1.0}, {"member": "4", "note": "Its own record lists a doubt.", "r²SCAN+rVV10": 0.61, "rev-vdW-DF2": 0.58, "RPBE": 0.37}], "agreement": {"margin": 0.03, "all methods but RPBE": {"on_each_member's_sign": {"agree": 2, "disagree": 0}, "on_each_pair's_order": {"agree": 1, "disagree": 0}}, "all methods": {"on_each_member's_sign": {"agree": 2, "disagree": 0}, "on_each_pair's_order": {"agree": 1, "disagree": 0}}, "rev-vdW-DF2 against r²SCAN+rVV10": {"on_each_member's_sign": {"agree": 2, "disagree": 0}, "on_each_pair's_order": {"agree": 1, "disagree": 0}, "mean_difference": -0.04, "mean_absolute_difference_as_percent_of_the_mean_size": 4.4, "mean_absolute_difference_in_changes_between_members_as_percent_of_their_mean_size": 3.4}, "RPBE against r²SCAN+rVV10": {"on_each_member's_sign": {"agree": 2, "disagree": 0}, "on_each_pair's_order": {"agree": 1, "disagree": 0}, "mean_difference": -0.215, "mean_absolute_difference_as_percent_of_the_mean_size": 23.9, "mean_absolute_difference_in_changes_between_members_as_percent_of_their_mean_size": 8.6}}}, {"quantity": "the desorption energy of the lowest adsorbed product found, in eV", "methods_and_checks": ["Plane-wave PAW DFT on slabs in the DFT code, with no zero-point terms. A learned potential proposed the structures, r²SCAN+rVV10 converged them, and any other method is a single point on those. This sort of step hasn't been checked against measurements. In a related check of 14 measured bonds of H, O, Cl and I atoms to metals, r²SCAN+rVV10 overbound by a mean 12% (28% in the four with a halogen), where RPBE erred by 5%. RPBE has no dispersion term, so can put a state that dispersion binds, as it does a large adsorbed molecule, far too high. The methods' agreement is therefore also counted without it."], "members": [{"member": "1", "note": "Its own record lists a doubt. One of its adsorbed product's ligands still sits in a hollow of the terrace.", "r²SCAN+rVV10": 6.7, "rev-vdW-DF2": 6.09, "RPBE": 3.82}, {"member": "4", "note": "Its own record lists a doubt.", "r²SCAN+rVV10": 6.63, "rev-vdW-DF2": 6.16, "RPBE": 3.64}], "agreement": {"margin": 0.03, "all methods but RPBE": {"on_each_member's_sign": {"agree": 2, "disagree": 0}, "on_each_pair's_order": {"agree": 0, "disagree": 1}}, "all methods": {"on_each_member's_sign": {"agree": 2, "disagree": 0}, "on_each_pair's_order": {"agree": 0, "disagree": 1}}, "rev-vdW-DF2 against r²SCAN+rVV10": {"on_each_member's_sign": {"agree": 2, "disagree": 0}, "on_each_pair's_order": {"agree": 0, "disagree": 1}, "mean_difference": -0.54, "mean_absolute_difference_as_percent_of_the_mean_size": 8.1, "mean_absolute_difference_in_changes_between_members_as_percent_of_their_mean_size": 200.0}, "RPBE against r²SCAN+rVV10": {"on_each_member's_sign": {"agree": 2, "disagree": 0}, "on_each_pair's_order": {"agree": 1, "disagree": 0}, "mean_difference": -2.94, "mean_absolute_difference_as_percent_of_the_mean_size": 44.0, "mean_absolute_difference_in_changes_between_members_as_percent_of_their_mean_size": 157.1}}}, {"quantity": "the reaction energy, to the product in the gas, in eV", "methods_and_checks": ["Plane-wave PAW DFT on slabs in the DFT code, with no zero-point terms. A learned potential proposed the structures, r²SCAN+rVV10 converged them, and any other method is a single point on those. This sort of step hasn't been checked against measurements. In a related check of 14 measured bonds of H, O, Cl and I atoms to metals, r²SCAN+rVV10 overbound by a mean 12% (28% in the four with a halogen), where RPBE erred by 5%. RPBE has no dispersion term, so can put a state that dispersion binds, as it does a large adsorbed molecule, far too high. The methods' agreement is therefore also counted without it."], "members": [{"member": "1", "note": "Its own record lists a doubt. One of its adsorbed product's ligands still sits in a hollow of the terrace.", "r²SCAN+rVV10": 7.89, "rev-vdW-DF2": 7.23, "RPBE": 4.82}, {"member": "4", "note": "Its own record lists a doubt.", "r²SCAN+rVV10": 7.24, "rev-vdW-DF2": 6.74, "RPBE": 4.01}], "agreement": {"margin": 0.03, "all methods but RPBE": {"on_each_member's_sign": {"agree": 2, "disagree": 0}, "on_each_pair's_order": {"agree": 1, "disagree": 0}}, "all methods": {"on_each_member's_sign": {"agree": 2, "disagree": 0}, "on_each_pair's_order": {"agree": 1, "disagree": 0}}, "rev-vdW-DF2 against r²SCAN+rVV10": {"on_each_member's_sign": {"agree": 2, "disagree": 0}, "on_each_pair's_order": {"agree": 1, "disagree": 0}, "mean_difference": -0.58, "mean_absolute_difference_as_percent_of_the_mean_size": 7.7, "mean_absolute_difference_in_changes_between_members_as_percent_of_their_mean_size": 24.6}, "RPBE against r²SCAN+rVV10": {"on_each_member's_sign": {"agree": 2, "disagree": 0}, "on_each_pair's_order": {"agree": 1, "disagree": 0}, "mean_difference": -3.15, "mean_absolute_difference_as_percent_of_the_mean_size": 41.6, "mean_absolute_difference_in_changes_between_members_as_percent_of_their_mean_size": 24.6}}}]}